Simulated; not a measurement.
{"formula": "ZnGeO3", "space_group": "R3c", "property": "elastic stiffness", "method": {"name": "r²SCAN, from the stresses under strains of about 1% with the atoms relaxed, at 0 K", "program": "dft", "known_error": "In our tests of r²SCAN on semiconductors and insulators without moments, the bulk modulus was typically 6% from the measured one (167 crystals), and the shear modulus 4%, mostly too high (57)."}, "notes": ["The constants are the independent ones, in Voigt's notation, with x along a and y in the plane of a and b.", "The first three moduli are a polycrystal's, as Hill's means of Reuss's and Voigt's bounds, and they give the sound speeds and the Debye temperature. The hydrostatic bulk modulus is a single crystal's, in the limit of zero pressure. The minimum conductivity is Cahill's estimate of what vibrations alone would carry in the same solid fully disordered, at high temperature, and isn't the crystal's.", "An elastically stable crystal can still have unstable vibrations.", "The remaining notes are on the crystal's structure and ground state.", "The gap of an oxide of Zn, Cd, In or tetravalent Sn in r²SCAN is often half the real one."], "values": {"bulk_modulus_GPa": 225, "shear_modulus_GPa": 115, "young_modulus_GPa": 295, "poisson_ratio": 0.28, "elastically_stable": true, "elastic_constants_GPa": {"C11": 425, "C12": 179, "C13": 126, "C33": 340, "C44": 102, "C14": 6.9}, "density_g_per_cm3": 6.52, "hydrostatic_bulk_modulus_GPa": 223, "bulk_modulus_bounds_GPa": [223, 228], "shear_modulus_bounds_GPa": [114, 116], "universal_anisotropy_index": 0.11, "bulk_over_shear_modulus": 1.96, "young_moduli_along_x_y_z_GPa": [331, 331, 287], "linear_compressibilities_along_x_y_z_per_TPa": [1.23, 1.23, 2.02], "longitudinal_sound_speed_km_per_s": 7.63, "transverse_sound_speed_km_per_s": 4.2, "mean_sound_speed_km_per_s": 4.68, "debye_temperature_K": 659, "minimum_lattice_thermal_conductivity_W_per_m_K": 2.0}, "structure": {"cell": {"a": 5.016, "c": 13.052}, "sites": [["Zn", "6a", 0, 0, 0], ["Ge", "6a", 0, 0, 0.2238], ["O", "18b", 0.0542, 0.345, 0.2967]], "relaxed_in": "r²SCAN", "starting_structure": "a calculated one from the Open Quantum Materials Database"}, "ground_state": {"method": "r²SCAN", "program": "dft", "energy_above_hull_meV_per_atom": 81, "magnetic_order": "none"}, "notes_on_the_results": {"notes": ["The remaining notes are on the crystal's structure and ground state.", "Another structure of this formula, one from the Materials Project in space group R-3, lies 65 meV per atom below the crystal."]}, "run_times": {"this_property": ["r²SCAN relaxation in a fixed cell for the elastic constants, 4 runs (10 atoms, 6×6×6 k-mesh): from 17 s to 49 s (both of those: 6 steps) on 16 vCPUs (AMD EPYC), summing to 2.4 min.", "r²SCAN relaxation in a fixed cell for the elastic constants (10 atoms, 6×6×6 k-mesh, 1 step): 21 s on 4 vCPUs (Intel Xeon).", "Together these used 39 vCPU-minutes."]}}